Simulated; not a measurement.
{"formula": "Y3TeO7", "space_group": "Cmcm", "property": "electric field gradients and quadrupole couplings", "method": {"name": "r²SCAN", "program": "dft", "known_error": "In our tests on 74 crystals, 83 quadrupole couplings of various elements lay typically 10% from the measured ones, and within 25% four times in five, though small ones can be far off."}, "notes": ["The gradients are for atoms at rest. Vzz is the tensor's principal value of largest size. A coupling is the size of eQVzz/h, for the isotope's tabulated quadrupole moment Q (Stone, IAEA, INDC(NDS)-0833, 2021). A site's number counts its element's sites in the structure's order.", "Spin–orbit coupling is left out, which can move the gradients at and beside Te. In our tests it moved some heavy elements' by next to nothing, and Bi's in Bi₂Se₃ by over half."], "caution": "Some of these results are doubtful; see the notes after them.", "values": {"sites": {"Y1": {"Vzz_1e21_V_per_m2": -9.11, "asymmetry": 0.86}, "Y2": {"Vzz_1e21_V_per_m2": -9.6, "asymmetry": 0.91}, "Te": {"Vzz_1e21_V_per_m2": 13.4, "asymmetry": 0.09}, "O1": {"Vzz_1e21_V_per_m2": -3.15, "asymmetry": 0.61, "Vzz_axis": "along a", "isotope": "17O", "quadrupole_coupling_size_MHz": 1.95, "highest_NQR_line_MHz": 0.549}, "O2": {"Vzz_1e21_V_per_m2": 10.9, "asymmetry": 0.5, "Vzz_axis": "along c", "isotope": "17O", "quadrupole_coupling_size_MHz": 6.75, "highest_NQR_line_MHz": 1.94}, "O3": {"Vzz_1e21_V_per_m2": -0.9, "asymmetry": 0.75, "Vzz_axis": "along a", "isotope": "17O", "quadrupole_coupling_size_MHz": 0.557, "highest_NQR_line_MHz": 0.154}, "O4": {"Vzz_1e21_V_per_m2": 7.86, "asymmetry": 0.17, "Vzz_axis": "at 14° to its shortest bond (to Te)", "isotope": "17O", "quadrupole_coupling_size_MHz": 4.86, "highest_NQR_line_MHz": 1.45}}}, "structure": {"cell": {"a": 7.472, "b": 10.55, "c": 7.584}, "sites": [["Y", "4a", 0, 0, 0], ["Y", "8g", 0.235, 0.2643, 0.25], ["Te", "4b", 0, 0.5, 0], ["O", "4c", 0, 0.1386, 0.25], ["O", "4c", 0, 0.4322, 0.25], ["O", "4c", 0, 0.8696, 0.25], ["O", "16h", 0.2038, 0.3743, 0.5285]], "relaxed_in": "r²SCAN", "starting_structure": "a calculated one from the Alexandria database"}, "ground_state": {"method": "r²SCAN", "program": "dft", "energy_above_hull_meV_per_atom": 125, "magnetic_order": "none"}, "notes_on_the_results": {"notes": ["By Löwdin's projections, O1's p orbital along the axis of Vzz holds 1.70 electrons, and the two across it 1.66 each on average; O2's p orbital along the axis of Vzz holds 1.49 electrons, and the two across it 1.78 each on average; O4's p orbital along the axis of Vzz holds 1.53 electrons, and the two across it 1.76 each on average. These counts move charge from anions to cations, so they compare only between sites with like neighbours, and to about 0.03 electron. In our tests such counts followed large changes of a gradient, but not always those of about 10%.", "At Y1, Y2 and Te, a coarser mesh of k-points may change the gradient by up to a quarter, or by 0.04 × 10²¹ V/m² where it is small.", "Where the asymmetry is near 1, Vzz's sign and axis say little.", "The remaining notes are on the crystal's structure and ground state.", "The crystal's relaxation began in space group C222_1 with 22 atoms in the primitive cell, and ended within 0.03 Å of the higher symmetry of space group Cmcm.", "The ground state's Fermi level lies about 0.8 eV above a gap of about 1.7 eV, with 2 electrons between them for every 22 atoms, and about 0.8 eV below a gap of about 1.3 eV, with 2 holes between them for every 22 atoms.", "By the formula's charges, its Te has a partly filled s shell, so in the real crystal those ions may split into two valences and open a gap. In our tests BaBiO₃, SrBiO₃ and BiO₂ were metals with one Bi site, but had gaps in lower forms with two."]}, "run_times": {"this_property": ["r²SCAN single point with electric field gradients, 2 runs (22 atoms): 17 s (300 k-points) and 36 s (700 k-points) on 16 vCPUs (AMD EPYC).", "r²SCAN single point (22 atoms, 300 k-points): 22 s on 16 vCPUs (AMD EPYC).", "Together these used 20 vCPU-minutes."]}}